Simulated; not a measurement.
{"formula": "Ca2Nb2O7", "space_group": "Fd-3m", "property": "band gap under pressure", "method": {"name": "r²SCAN, from cells of slightly less and more volume with the shape and atoms relaxed, at 0 K", "program": "dft", "known_error": "In our tests of r²SCAN on nine mostly stiff crystals without moments, the gap's dE/d ln V was on average 1.0 eV from the measured one and its dE/dP 7 meV per GPa, though a soft crystal's error per GPa can be many times that."}, "notes": ["The remaining notes are on the crystal's structure and ground state.", "A real form can lie above another if it is made at high pressure or temperature. DFT can also misrank two forms, as r²SCAN puts rutile above anatase, and hcp Co above bcc.", "The gap in r²SCAN is typically 20 to 30% too narrow, by our tests."], "caution": "Some of these results are doubtful; see the notes after them.", "values": {"gap_slope_with_pressure_meV_per_GPa": 0.5, "gap_slope_with_log_volume_eV": -0.09, "least_direct_gap_slope_with_log_volume_eV": -0.09, "hydrostatic_bulk_modulus_GPa": 155}, "structure": {"origin_choice": 2, "cell": {"a": 10.435}, "sites": [["Ca", "16c", 0, 0, 0], ["Nb", "16d", 0.5, 0.5, 0.5], ["O", "8a", 0.125, 0.125, 0.125], ["O", "48f", 0.4325, 0.125, 0.125]], "relaxed_in": "r²SCAN", "starting_structure": "a calculated one from the Materials Project"}, "ground_state": {"method": "r²SCAN", "program": "dft", "energy_above_hull_meV_per_atom": 39, "band_gap_eV": 1.98, "magnetic_order": "none"}, "notes_on_the_results": {"notes": ["With 2% less and more volume (steps of 0.02 in ln V), and the shape and atoms relaxed, the pressure changes by +3.22 and −2.99 GPa, which is a bulk modulus of 155 GPa.", "The r²SCAN gap changes by +1 meV when squeezed and by −2 meV when stretched, so dE/d ln V is −0.09 eV and dE/dP is 0.5 meV per GPa.", "The gap stays direct, so the least direct gap has nearly the same slope.", "A slope of under 1 eV in the volume is within the method's error, so even its sign is unsure.", "The remaining notes are on the crystal's structure and ground state.", "The crystal lies 39 meV per atom above another structure of this formula, in space group Pna2_1."]}, "run_times": {"this_property": ["r²SCAN relaxation in a fixed cell, 3 runs (22 atoms, 5×5×5 k-mesh): from 7 s (1 step) to 8 s (3 steps) on 16 vCPUs, summing to 22 s.", "r²SCAN single point with band energies, 3 runs (22 atoms, bands at 8 k-points): from 7 s (3×3×3 k-mesh) to 9 s (4×4×4 k-mesh) on 4 vCPUs (Intel Xeon), summing to 24 s.", "Together these used 7.5 vCPU-minutes."]}}